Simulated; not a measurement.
{"formula": "Ba6MgZn2", "space_group": "Immm", "property": "Bader charges", "method": {"name": "r²SCAN, with Bader's analysis of the density", "program": "our DFT code", "known_error": "In our tests on over 100 crystals, our DFT code's and VASP's mean charges of an element differed by 0.01 e in the median, and by about 0.3 e at most, in perchlorates, where our DFT code's match a calculation with all the electrons."}, "notes": ["Sites are numbered by element in the order of the structure's list, and are given only where an element's atoms differ by 0.05 e or more.", "A Bader charge is not an oxidation state: in a salt it's usually smaller, and in an alloy it also counts how the atoms share the space.", "Our own script averages the atoms' charges, and gives any maximum of the density on a bond between two like atoms of a non-metal or metalloid to those atoms.", "Electrons between the atoms, as in an electride, count as an atom's unless the density has a maximum there.", "The remaining notes are on the crystal's structure and ground state.", "r²SCAN can give a metal moments that are too large, or that the real one lacks, and can choose the wrong order."], "structure": {"cell": {"a": 11.461, "b": 11.894, "c": 12.266}, "sites": [["Ba", "8l", 0, 0.184, 0.2431], ["Ba", "8m", 0.3201, 0, 0.3314], ["Ba", "8n", 0.2798, 0.1759, 0], ["Mg", "2a", 0, 0, 0], ["Mg", "2c", 0.5, 0.5, 0], ["Zn", "4g", 0, 0.3248, 0], ["Zn", "4j", 0.5, 0, 0.1045]], "relaxed_in": "r²SCAN", "starting_structure": "a calculated one from the Alexandria database"}, "values": {"mean_charges_e": {"Ba": 0.79, "Mg": -1.55, "Zn": -1.39}, "charges_of_unlike_sites_e": {"Ba1": 0.7, "Ba2": 0.8, "Ba3": 0.85, "Mg1": -1.4, "Mg2": -1.69, "Zn1": -1.45, "Zn2": -1.33}, "mean_basin_volumes_Å3": {"Ba": 42.5, "Mg": 65.1, "Zn": 43.9}, "electrons_outside_the_atoms_per_formula_unit": 0.39}, "ground_state": {"method": "r²SCAN", "program": "our DFT code", "energy_above_hull_meV_per_atom": 27, "magnetic_order": "ferromagnetic"}, "notes_on_the_results": {"notes": ["The density has maxima away from the nuclei, whose 0.39 electrons per formula unit belong to no atom.", "The basins leave out 2% of the cell, where the density is under 0.001 electrons per bohr³ or belongs to no atom."]}, "run_times": {"this_property": ["Our DFT code, r²SCAN single point with Bader charges (18 atoms, 108 k-points, spin-polarised): 8.7 min on 16 vCPUs (AMD EPYC)."]}}